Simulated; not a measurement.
{"formula": "SrNH", "space_group": "Pnma", "property": "Seebeck coefficient against doping and temperature", "of": {"carriers": "holes"}, "method": {"name": "Boltzmann equation at a constant relaxation time, on r²SCAN's bands with spin–orbit coupling", "program": "The DFT code and BoltzTraP2 26.3.1", "known_error": "In our only tests with gaps over 1 eV in r²SCAN, on three oxides and TiCoSb, whose gaps reach 2.2 eV, it fell short of all 14 measured coefficients, typically by a third."}, "notes": ["BoltzTraP2 interpolated the bands from 248 k-points that symmetry leaves distinct, and misses further points near the edges by about 2 meV.", "Each mass is that of one parabolic band with as many holes and the same conductivity or Seebeck coefficient.", "The values without an axis are for grains of all orientations side by side.", "While one sign of carrier conducts, the coefficient depends on how the relaxation time changes with energy, and not on its length. The second set of values has scattering in proportion to the density of states, which in doped crystals missed measurements by more, nearly always falling short, and sometimes had the wrong sign.", "Doping only moves the Fermi level in the static crystal's bands, which is crude at 10²¹ per cm³. Phonon drag and polarons are left out, and whether the crystal can be so doped or so heated isn't calculated.", "The remaining notes are on the crystal's structure and ground state.", "The gap in r²SCAN is typically 20 to 30% too narrow, by our tests."], "caution": "The crystal's structure or ground state is in some doubt; see the notes after the results.", "values": {"net_doping_per_cm3": [1e+18, 1e+19, 1e+20, 1e+21], "seebeck_coefficient_microvolt_per_K": {"300 K": [535, 341, 178, 80], "600 K": [683, 486, 297, 144], "900 K": [760, 562, 367, 190]}, "seebeck_coefficient_with_scattering_by_density_of_states_microvolt_per_K": {"300 K": [440, 247, 86, 31], "600 K": [566, 369, 185, 62], "900 K": [646, 448, 256, 98]}, "seebeck_coefficient_by_axis_microvolt_per_K": {"a": {"300 K": [560, 366, 198, 80], "600 K": [698, 500, 308, 145], "900 K": [766, 568, 372, 191]}, "b": {"300 K": [516, 322, 158, 78], "600 K": [664, 467, 281, 140], "900 K": [748, 551, 357, 186]}, "c": {"300 K": [577, 383, 216, 86], "600 K": [714, 517, 324, 151], "900 K": [780, 582, 386, 201]}}, "conductivity_over_relaxation_time_1e18_per_ohm_m_s": {"300 K": [0.028, 0.28, 2.5, 21], "600 K": [0.022, 0.22, 2.2, 19], "900 K": [0.019, 0.19, 1.9, 17]}, "conductivity_over_relaxation_time_by_axis_1e18_per_ohm_m_s": {"a": {"300 K": [0.024, 0.24, 2.4, 23], "600 K": [0.023, 0.23, 2.3, 22], "900 K": [0.021, 0.21, 2.1, 19]}, "b": {"300 K": [0.051, 0.5, 4.1, 27], "600 K": [0.034, 0.34, 3.2, 26], "900 K": [0.027, 0.27, 2.7, 23]}, "c": {"300 K": [0.0087, 0.088, 0.91, 11], "600 K": [0.0097, 0.097, 0.98, 9.9], "900 K": [0.0092, 0.092, 0.92, 8.9]}}, "fermi_level_below_the_valence_band_top_eV": {"300 K": [-0.09, -0.03, 0.04, 0.18], "600 K": [-0.26, -0.14, -0.01, 0.15], "900 K": [-0.46, -0.28, -0.1, 0.11]}, "conductivity_mass_in_electron_masses": {"300 K": [1.0, 1.0, 1.1, 1.4], "600 K": [1.3, 1.3, 1.3, 1.5], "900 K": [1.5, 1.5, 1.5, 1.6]}, "seebeck_mass_in_electron_masses": {"300 K": [1.4, 1.4, 1.7, 2.8], "600 K": [2.2, 2.2, 2.3, 2.9], "900 K": [2.6, 2.6, 2.7, 2.9]}, "highest_power_factor_over_relaxation_time_1e10_W_per_m_K2_s": {"300 K": 13, "600 K": 40, "900 K": 62}, "doping_at_that_power_factor_per_cm3": {"300 K": 1e+21, "600 K": 1e+21, "900 K": 1e+21}, "seebeck_coefficient_at_that_power_factor_microvolt_per_K": {"300 K": 80, "600 K": 144, "900 K": 190}, "with_a_coefficient_of_at_least_100_microvolt_per_K": {"highest_power_factor_over_relaxation_time_1e10_W_per_m_K2_s": {"300 K": 13}, "doping_at_that_power_factor_per_cm3": {"300 K": 6e+20}, "seebeck_coefficient_at_that_power_factor_microvolt_per_K": {"300 K": 100}}, "gap_of_these_bands_eV": 2.41}, "structure": {"cell": {"a": 7.535, "b": 3.945, "c": 5.6}, "sites": [["Sr", "4c", 0.1472, 0.25, 0.1918], ["N", "4c", 0.1156, 0.25, 0.7371], ["H", "4c", 0.018, 0.25, 0.6084]], "relaxed_in": "r²SCAN", "starting_structure": "a calculated one from the Materials Project"}, "ground_state": {"method": "r²SCAN", "program": "dft", "energy_above_hull_meV_per_atom": 0, "magnetic_order": "none"}, "notes_on_the_results": {"notes": ["The bands have a gap of 2.41 eV, against a gap of 2.41 eV without spin–orbit coupling.", "Within 0.3 eV of their top, the valence bands have maxima at Γ (one valley), at Γ (one valley, 0.10 eV lower), at the zone-boundary point k = (0, 0, 0.5) (one valley, 0.19 eV lower), at a point near k = (0.5, 0.2, 0) (2 valleys, 0.25 eV lower) and further off at other points. Here k is in the reciprocal axes of the conventional cell. Valleys with a barrier of under 15 meV between them count as one.", "The highest power factor is sought among the dopings of 10¹⁷ to 10²¹ per cm³ that give the coefficient the carriers' own sign, and leave the Fermi level within 0.5 eV of the gap. At 300, 600 and 900 K it is still rising at one of those limits. At 300 K its coefficient is under 100 μV/K in size, so the carriers' own conduction of heat would leave a poor thermoelectric.", "The remaining notes are on the crystal's structure and ground state.", "Learned potentials relaxed some other structures of this formula and put them higher, and DFT didn't calculate them, so one may still be lower."]}, "run_times": {"this_property": ["r²SCAN+SOC single point with band energies, 3 runs (12 atoms, 48 k-points): from 7 s (bands at 54 k-points) to 14 s (bands at 91 k-points) on 16 vCPUs (AMD EPYC), summing to 34 s.", "BoltzTraP2, band interpolation and Boltzmann transport (12 atoms, 12 bands, 248 irreducible k-points): 7 s on 4 vCPUs (Intel Xeon).", "BoltzTraP2, band interpolation and search for valleys (12 atoms, 12 bands, 248 irreducible k-points): 3 s on 4 vCPUs (Intel Xeon).", "Together these used 9.7 vCPU-minutes."]}}